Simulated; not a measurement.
{"formula": "ScOCl", "space_group": "Pmmn", "property": "point defect", "of": {"defect": "C on O's site"}, "method": {"name": "r²SCAN+rVV10 supercell at one k-point, searched from several starting structures in PBEsol, corrected for its size, and set against HSE06's band edges", "program": "VASP 6.6.1, with our DFT code for the band edges and the permittivity, and pydefect 0.10.1 for the correction", "known_error": "Twenty-four acceptors' levels were 0.26 eV from measured ones on average, and mostly too deep; formation energies were 0.5 eV off for Schottky and Frenkel pairs, nearly all in halides, and a like calculation of neutral oxygen vacancies was 0.8 eV off."}, "notes": ["Charges from +4 to −2 were calculated, in a supercell of 48 atoms whose images lie 10.5 Å apart. There, at one mean-value k-point, away from Γ, VASP relaxed 21 defect structures with PBEsol, and then, with r²SCAN+rVV10, the best at each charge that the defect held. A relaxation stops, often at its first step in the second functional, once it is predicted to gain under 4 meV more in the first or 8 meV in the second, and that gain is counted. One that runs out of steps may have up to 50 meV left. The size correction (after Kumagai and Oba) uses a static permittivity of 4.5 to 12.5 by axis.", "Only the nearest neighbours are listed, so longer bonds may be left out.", "The remaining notes are on the crystal's structure and ground state.", "The gap in r²SCAN+rVV10 is typically 20 to 30% too narrow, by our tests."], "caution": "Some of these results are doubtful; see the notes after them.", "values": {"stable_charges": null, "transition_levels": null, "formation_energy_with_fermi_level_at_valence_band_top_eV": null, "formation_energy_with_fermi_level_in_mid_gap_eV": null}, "structure": {"origin_choice": 2, "cell": {"a": 3.46, "b": 3.941, "c": 8.097}, "sites": [["Sc", "2a", 0.25, 0.25, 0.1162], ["O", "2b", 0.25, 0.75, 0.0384], ["Cl", "2b", 0.25, 0.75, 0.6606]], "relaxed_in": "r²SCAN+rVV10", "starting_structure": "a calculated one from the Materials Cloud three-dimensional crystals database, as copied in the data set Massive Atomic Diversity"}, "ground_state": {"method": "r²SCAN+rVV10", "program": "our DFT code", "energy_above_hull_meV_per_atom": 18, "magnetic_order": "none"}, "notes_on_the_results": {"notes": ["The band edges are HSE06's, by our DFT code, 6.0 eV apart. Aligned by the mean electrostatic potential, HSE06's valence-band top lies 0.55 eV below r²SCAN+rVV10's, and its conduction-band bottom 0.63 eV above r²SCAN+rVV10's, whose gap is 4.81 eV with the supercell's settings. Unless it is said below, a deep level stays put while those edges move, so its depth changes by that edge's shift.", "The defect's levels aren't settled, since at a charge of +4 the whole cell rearranged. Started from the same rearrangement, the perfect supercell gains nothing that matters in PBEsol, so the rearrangement is the defect's own, and reaches too far for this cell.", "The study goes on without counting those runs of the defect, so none of the numbers below is settled. As the Fermi level rises through the gap, the defect's charge goes from +3 to +2, then +1, then −1, then −2. (+3/+2) lies 1.49 eV above the valence-band top and 4.51 eV below the conduction-band bottom. (+2/+1) lies 2.15 eV above the valence-band top and 3.85 eV below the conduction-band bottom. (+1/−1) isn't settled: it comes out 2.83 eV above the valence-band top and 3.16 eV below the conduction-band bottom, but would move towards the trapped hole's level by as much as that one is too deep, divided by its change of charge. The crossing (+1/−2) doesn't depend on that, and lies 3.13 eV above the valence-band top. (−1/−2) lies 3.72 eV above the valence-band top and 2.28 eV below the conduction-band bottom: its hole traps itself on and around one C (one with 4 Sc neighbours). That comes from the closed shell's own orbital, counted from the band edge, which avoids the self-interaction that spreads such a carrier. This level moves with that edge, so HSE06's shift is no part of its depth. In our tests a carrier that spreads this far over its neighbours came out 0.2 to 0.3 eV too deep in a cell of the usual size.", "At a charge of −2, it has 4 Sc at 2.04 to 2.08 Å, where O had 4 Sc at 2.07 to 2.14 Å. At a charge of +1, with one unpaired electron and 50% of the atoms' spin on one C, it has 1 O at 1.41 Å and 2 Sc at 2.18 to 2.23 Å, where O had 4 Sc at 2.07 to 2.14 Å (of which 2 Sc are now 2.32 to 2.42 Å away), and lies 0.5 Å off the site, and one O atom has moved 0.8 Å towards the defect's site. At a charge of +2, it has 1 O at 1.31 Å and 2 Sc at 2.19 to 2.31 Å, where O had 4 Sc at 2.07 to 2.14 Å (of which 2 Sc are now 2.50 to 2.72 Å away), and lies 0.6 Å off the site, and one O atom has moved 0.8 Å towards the defect's site. At a charge of +3, with one unpaired electron and 67% of the atoms' spin on one C and one O, it has 1 O at 1.23 Å, where O had 4 Sc at 2.07 to 2.14 Å (of which 4 Sc are now 2.36 to 2.72 Å away), and lies 0.6 Å off the site, and one O atom has moved 1.0 Å towards the defect's site. At a charge of −1 the defect has the trapped hole. 38% of its orbital is on one C, with 47% in all on four Sc nearby. The C's 4 bonds to Sc, of 2.04 to 2.08 Å, lengthen by between 0.06 and 0.09 Å.", "Formation energy, not settled: 4.23 eV with the Fermi level in mid-gap (−2.08 eV at the valence-band top and −1.05 eV at the conduction-band bottom), under the conditions of growth that favour the defect most, with chemical potentials, counted from the elements at 0 K, of 0.00 eV for C and −5.28 eV for O, in equilibrium with elemental C and solid Sc₂CCl₂ (structure by analogy). Where the energy is below zero, the defect would form until it had moved the Fermi level.", "At a charge of 0 the defect can capture a hole from the valence-band top, which frees 3.21 eV. Its luminescence isn't settled, since its levels aren't, so these numbers are only for information. The atoms then move, by 9.9 amu^½ Å in mass-weighted distance, and give 1.42 eV to phonons, so the emission peaks at 1.80 eV. Of that relaxation, 0.34 eV is the correction for the cell's size, mostly for the ions' polarisation beyond it. The motion and its forces are only those within the cell. By the forces that set off that motion, the phonons' mean energy is 47 meV, and so the Huang–Rhys factor is 30. That makes the band 0.60 eV wide at half its height in the cold, and 0.71 eV at 300 K. The two states' parabolas cross 0.57 eV up, which is the classical barrier to capture without light. Any error in HSE06's gap passes into these energies. This capture is at the level (+1/0), 3.21 eV above the valence-band top and 2.79 eV below the conduction-band bottom. That isn't among the levels above, since the state at a charge of 0 misses being stable by 0.38 eV where it comes nearest. In that state, it has 1 Cl at 1.91 Å and 4 Sc at 2.14 to 2.20 Å, where O had 4 Sc at 2.07 to 2.14 Å, and lies 0.7 Å off the site.", "At a charge of +4 at least one starting structure didn't settle, or rearranged the whole cell, and is left out.", "These further numbers aren't settled. Another state at a charge of +4 isn't counted, since the whole cell rearranged. If it is counted, then by r²SCAN+rVV10's own states, at +4, +3, +2, +1, 0, −1 and −2, without the trapped one, (+4/+3) lies 1.09 eV above the valence-band top.", "The remaining notes are on the crystal's structure and ground state.", "The crystal lies 18 meV per atom above another structure of this formula, one built by analogy with a form of YOCl, in space group R-3m."]}, "run_times": {"this_property": ["Our DFT code, r²SCAN single point, 2 runs (6 atoms): 5 s (80 k-points) and 8 s (336 k-points) on 4 vCPUs (AMD EPYC).", "Our DFT code, r²SCAN single point with band energies, 2 runs (6 atoms, 80 k-points): 5 s (bands at 4 k-points) and 9 s (bands at 127 k-points) on 4 vCPUs (AMD EPYC).", "Our DFT code, HSE06 single point with band energies (6 atoms, 64 k-points, bands at 3 k-points): 24 s on 16 vCPUs (Intel Xeon).", "Our DFT code, r²SCAN single point with band energies (6 atoms, 216 k-points, bands at 4 k-points): 6 s on 4 vCPUs (Intel Xeon).", "Our DFT code, r²SCAN DFPT Γ-point phonons, permittivity and Born charges with their ground state (6 atoms, 80 k-points, further k-points of its own for the field's response): 29 s on 4 vCPUs (Intel Xeon).", "pydefect, finite-size charge corrections, 33 runs: 1 to 3 s each on 4 vCPUs, summing to 65 s.", "Its runs, timed or not, include those on the perfect crystal, and any on an element, but not those behind its hull of competing phases."]}}